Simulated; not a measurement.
{"formula": "CaLa2Y4", "space_group": "R-3m", "property": "altermagnetism and spin splitting", "method": {"name": "r²SCAN", "program": "dft", "known_error": "Its classing of a given order agreed with a second analysis for all 137 antiferromagnets in our tests, so it is as sure as the calculated order and structure."}, "notes": ["The remaining notes are on the crystal's structure and ground state.", "r²SCAN can give a metal moments that are too large, or that the real one lacks, and can choose the wrong order."], "caution": "The crystal's structure or ground state is in some doubt; see the notes after the results.", "values": {"is_altermagnet": false, "largest_spin_moment_within_a_sphere_μB": 0.44}, "structure": {"cell": {"a": 3.704, "c": 63.612}, "sites": [["Ca", "3a", 0, 0, 0], ["La", "6c", 0, 0, 0.4299], ["Y", "6c", 0, 0, 0.144], ["Y", "6c", 0, 0, 0.2827]], "relaxed_in": "r²SCAN", "starting_structure": "a calculated one from the Alexandria database"}, "ground_state": {"method": "r²SCAN", "program": "dft", "energy_above_hull_meV_per_atom": 43, "magnetic_order": "antiferromagnetic", "kind_of_order_is_decided_in_this_method": false}, "notes_on_the_results": {"notes": ["In the calculated order, spins are parallel out to 6.42 Å, and opposed in all of the Y2–Y2 pairs at 6.79 Å and in none at 7.41 Å. An element's sites are numbered as they come in the structure. The real crystal's pattern can be another.", "It isn't an altermagnet, since a translation takes one spin's atoms to the other's, which makes the two spins' bands the same at every k-point. None of the orders that were searched is one.", "The remaining notes are on the crystal's structure and ground state.", "The magnetic order is undecided, since the lowest states are too close to rank with confidence."]}}